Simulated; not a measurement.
{"formula": "Ca2Nb2O7", "space_group": "Fd-3m", "property": "point defect", "of": {"defect": "O vacancy", "site": ["O", "8a", 0.125, 0.125, 0.125]}, "method": {"name": "DD-RSH-CAM supercell at one k-point, with the atoms held where r²SCAN left them after a search in PBEsol, and corrected for its size", "program": "VASP 6.6.1, with our DFT code for the band gap and the permittivities, and pydefect 0.10.1 for the correction", "known_error": "Seven anion vacancies' levels were 0.2 eV from measured ones on average."}, "notes": ["VASP then ran DD-RSH-CAM on four of the defect's structures and on the perfect cell, with the atoms held. Those are the states that were stable in r²SCAN or might become so, and the hybrid hasn't tested any other charge. The valence-band top is the perfect cell's highest level, moved by r²SCAN's step from its k-point to the true top, and the gap of 3.7 eV is DD-RSH-CAM's by our DFT code. DD-RSH-CAM's share of exact exchange falls from 100% at short range to 20% at long range, which is the inverse of the crystal's electronic permittivity, and is half way between at 0.3 Å. Where a band edge is made of d levels whose shell isn't full, DD-RSH-CAM's gap can be far too wide: by 1 to 3 eV in the monoxides from MnO to NiO (Liu et al., 2020, J. Phys.: Condens. Matter 32, 015502). In our tests it is 0.7 eV too wide in TiO₂, whose shell is empty, and in LiCoO₂, whose cobalt has no moment, it is 6.5 eV where HSE06 gives 4.2.", "The remaining notes are on the crystal's structure and ground state.", "A real form can lie above another if it is made at high pressure or temperature. DFT can also misrank two forms, as r²SCAN puts rutile above anatase, and hcp Co above bcc.", "The gap in r²SCAN is typically 20 to 30% too narrow, by our tests."], "caution": "Some of these results are doubtful; see the notes after them.", "structure": {"origin_choice": 2, "cell": {"a": 10.435}, "sites": [["Ca", "16c", 0, 0, 0], ["Nb", "16d", 0.5, 0.5, 0.5], ["O", "8a", 0.125, 0.125, 0.125], ["O", "48f", 0.4325, 0.125, 0.125]], "relaxed_in": "r²SCAN", "starting_structure": "a calculated one from the Materials Project"}, "values": {"host_band_gap_eV": 3.75, "stable_charges": [2, 0], "further_charges_may_be_stable": true, "transition_levels": [{"charges": "+2/0", "above_valence_band_eV": 3.0, "below_conduction_band_eV": 0.74}]}, "ground_state": {"method": "r²SCAN", "program": "our DFT code", "energy_above_hull_meV_per_atom": 40, "magnetic_order": "none"}, "notes_on_the_results": {"notes": ["The perfect crystal gains by a distortion that a defect or a carrier set off in another calculation, so it is probably unstable at 0 K, and these numbers are for the undistorted form.", "Charges from +2 to 0 were calculated, in a supercell of 88 atoms whose images lie 10.4 Å apart. There, at one mean-value k-point, away from Γ, VASP relaxed seven defect structures with PBEsol, and then, with r²SCAN, the best at each charge that the defect held. A relaxation stops, often at its first step in the second functional, once it is predicted to gain under 4 meV more in the first or 8 meV in the second, and that gain is counted. One that runs out of steps may have up to 50 meV left. The size correction (after Kumagai and Oba) uses a static permittivity taken as over 200. In our DFT code's perturbation theory with r²SCAN a polar vibration is imaginary, at 76i cm⁻¹, so the crystal has no static permittivity of its own, and that vibration is taken as real and very soft. Of two sites it is on the one that is lowest at a charge of +2, by 1.17 eV in PBEsol. Its other charges were started only there, and on another site its levels may differ.", "As the Fermi level rises through the gap, the defect's charge goes from +2 to 0. (+2/0) lies 3.00 eV above the valence-band top and 0.74 eV below the conduction-band bottom. It takes more than one electron at once (negative U), and there the charge +1 lies 0.16 eV higher. No negative state was found to be stable in the gap.", "Counting from the valence-band top, the study from r²SCAN's energies, in HSE06's gap of 2.9 eV, has (+2/0) at 2.23 eV. That puts (+2/0) 0.70 eV below HSE06's conduction-band bottom.", "At a charge of +2, its 4 nearest Ca (at first 2.26 Å away) move about 0.25 Å outwards. At a charge of 0, its 4 nearest Ca (at first 2.26 Å away) move about 0.25 Å outwards.", "No run was made at a negative charge, since the search stops where PBEsol shows no level of the defect's own for more electrons, so such a state isn't ruled out.", "The remaining notes are on the crystal's structure and ground state.", "The crystal lies 40 meV per atom above another structure of this formula, in space group Pna2_1."]}, "run_times": {"this_property": ["Our DFT code, r²SCAN DFPT permittivity and Born charges with their ground state (22 atoms, 4×4×4 k-mesh, further k-points of its own for the field's response): 13 s on 16 vCPUs (AMD EPYC).", "Our DFT code, RPA@r²SCAN dielectric matrix at one q-point with its ground state (22 atoms, 4 k-points, 1,185 empty bands, 150 eV screening cutoff): 30 s on 16 vCPUs (AMD EPYC).", "Our DFT code, DD-RSH-CAM single point (22 atoms, 3×3×3 k-mesh): 28 s on 16 vCPUs (AMD EPYC).", "Our DFT code, r²SCAN single point (22 atoms, 3×3×3 k-mesh): 6 s on 4 vCPUs (Intel Xeon 6975P-C).", "Our DFT code, HSE06 single point (22 atoms, 3×3×3 k-mesh): 26 s on 16 vCPUs (AMD EPYC).", "Our DFT code, r²SCAN single point with band energies (22 atoms, 4×4×4 k-mesh, bands at 4 k-points): 14 s on 4 vCPUs (AMD EPYC).", "Our DFT code, r²SCAN DFPT Γ-point phonons, permittivity and Born charges with their ground state (22 atoms, 4×4×4 k-mesh, further k-points of its own for the field's response): 47 s on 16 vCPUs (AMD EPYC).", "pydefect, finite-size charge corrections, 14 runs: 2 to 6 s each on 4 vCPUs, summing to 41 s.", "Its runs, timed or not, include those on the perfect crystal, and the semilocal search for the defect's structures."]}}